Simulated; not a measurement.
{"formula": "La4SnAs2Se", "space_group": "P2/m", "property": "relaxed structure and formation energy", "method": {"name": "r²SCAN+rVV10", "program": "dft"}, "notes": ["A learned potential took the relaxation's first steps, and DFT finished it. No distortion of lower symmetry was looked for, except any that an order of spins or orbitals brings, so the crystal may be unstable against one.", "The values with spin–orbit coupling rest on a further run, with no atom moved. All the others leave it out.", "The hull is built from a list of measured and predicted phases of these elements, in the same method. Most of those were relaxed by a learned potential and then loosely by DFT, which in a few left the potential's cell as it was.", "The states at the Fermi level are averaged over about 0.1 eV.", "A label such as La1 counts that element's sites, in the structure's order.", "Our list of phases has no other structure of this formula, so none was compared."], "values": {"formation_energy_eV_per_atom": -1.712, "energy_above_hull_meV_per_atom": 52, "cohesive_energy_eV_per_atom": 5.36, "band_gap_eV": 0.0, "states_at_fermi_level_per_eV_per_atom": 0.19, "unenhanced_sommerfeld_coefficient_mJ_per_K2_per_mol_of_atoms": 0.45, "density_g_per_cm3": 6.13, "volume_Å3_per_atom": 30.6, "magnetic_order": "none", "formation_energy_with_spin_orbit_eV_per_atom": -1.716, "band_gap_with_spin_orbit_eV": 0.0, "states_at_fermi_level_with_spin_orbit_per_eV_per_atom": 0.2, "dimensions_of_bonding": 3, "is_polar": false, "nearest_neighbours_Å": {"La–As": 3.07, "La–Se": 3.15, "La–Sn": 3.18}, "neighbours": {"La1": "3 As at 3.08 Å, 2 Se at 3.17 Å and 1 Sn at 3.18 Å", "La2": "3 As (2 at 3.07 and 1 at 3.11 Å), 1 Se at 3.15 Å and 2 Sn at 3.19 Å [LaAs₃Se, with angles of 91, 92 and 177°]", "Sn": "6 La (2 at 3.18 and 4 at 3.19 Å) [octahedron]", "As1": "6 La (4 at 3.08 and 2 at 3.11 Å)", "As2": "6 La (4 at 3.07 and 2 at 3.08 Å)", "Se": "6 La (2 at 3.15 and 4 at 3.17 Å)"}, "lowest_mixture_of_other_formulas": [{"formula": "La3As2Se", "space_group": "Immm", "share_of_atoms": 0.75, "formation_energy_eV_per_atom": -2.037, "structure_is_from": "Alexandria"}, {"formula": "LaSn", "space_group": "Cmcm", "share_of_atoms": 0.25, "formation_energy_eV_per_atom": -0.943, "structure_is_from": "the Materials Project"}], "energy_above_that_mixture_meV_per_atom": 52}, "structure": {"cell": {"a": 7.662, "b": 4.395, "c": 7.696, "beta": 109.16}, "sites": [["La", "2m", 0.2472, 0, 0.739], ["La", "2n", 0.2579, 0.5, 0.2617], ["Sn", "1a", 0, 0, 0], ["As", "1f", 0, 0.5, 0.5], ["As", "1g", 0.5, 0, 0.5], ["Se", "1e", 0.5, 0.5, 0]], "relaxed_in": "r²SCAN+rVV10", "before_relaxation": {"source": "a calculated one from the Alexandria database", "space_group": "P2/m", "cell": {"a": 7.693, "b": 4.384, "c": 7.73, "beta": 109.02}, "sites": [["La", "2m", 0.2478, 0, 0.7387], ["La", "2n", 0.2595, 0.5, 0.2632], ["Sn", "1a", 0, 0, 0], ["As", "1f", 0, 0.5, 0.5], ["As", "1g", 0.5, 0, 0.5], ["Se", "1e", 0.5, 0.5, 0]]}}, "notes_on_the_results": {"notes": ["Through its 3 As and 2 Se, La1 shares edges with 8 La, and corners with 9 La (La–As/Se–La 92 to 180°). Through its 3 As and 1 Se, La2 shares edges with 5 La, and corners with 10 La (La–As/Se–La 92 to 180°). That count leaves out Sn.", "The formation energy is relative to double hcp La, grey Sn, grey As and trigonal Se.", "No lower state came from starting with parallel or opposed spins.", "It has no gap, as the valence and conduction bands overlap, by at least 0.62 eV.", "With spin–orbit coupling it has no gap, as the valence and conduction bands overlap by at least 0.58 eV. Without it there is none, as they overlap by at least 0.62 eV. The two overlaps come from different k-points, so a change in them needn't all be the coupling's."], "on_the_method": {"known_error": "On compounds with a large volume per atom in our tests, it missed measured formation enthalpies by 0.06 eV per atom and volumes by 1.7% on average. Its competing phases and elements may have used any of our builds. Put on one zero, their energies agreed within 0.13 meV per atom in nine of ten, but about one magnetic run in fifty ended in another state."}}, "run_times": {"relaxation_and_ground_state": ["The learned potential PET-MAD, first guess at the structure, which DFT may not use (8 atoms): 25 s on 4 vCPUs (AMD EPYC).", "r²SCAN+rVV10 single point, 3 runs (8 atoms): from 10 s (140 k-points, light settings) to 23 s (36 k-points, spin-polarised) on 4 vCPUs (AMD EPYC), summing to 44 s.", "r²SCAN+rVV10 single point, 8 runs: from 10 s (8 atoms, 140 k-points, spin-polarised, light settings) to 14 s (16 atoms, 4×4×4 k-mesh, spin-polarised, light settings) on 16 vCPUs (AMD EPYC), summing to 96 s.", "r²SCAN+rVV10 relaxation (8 atoms, 144 k-points, 5 steps): 9 s on 16 vCPUs (AMD EPYC).", "r²SCAN+rVV10 single point with band energies, 3 runs (8 atoms, 200 k-points): from 10 s (bands at 30 k-points) to 16 s (bands at 269 k-points) on 16 vCPUs (AMD EPYC), summing to 36 s.", "r²SCAN+rVV10 single point with density of states (8 atoms, 80 k-points, 640-point k-mesh for the density of states): 11 s on 16 vCPUs (AMD EPYC).", "r²SCAN+rVV10+SOC single point with density of states (8 atoms, 80 k-points, 640-point k-mesh for the density of states): 47 s on 16 vCPUs (AMD EPYC).", "r²SCAN+rVV10+SOC single point with band energies (8 atoms, 80 k-points, bands at 15 k-points): 20 s on 16 vCPUs (AMD EPYC).", "Together these used 63 vCPU-minutes."]}}